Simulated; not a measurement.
{"formula": "C8H10F2N6O3", "space_group": "P-1", "property": "spin–orbit splittings at the band edges", "method": {"name": "r²SCAN with spin–orbit coupling", "program": "dft", "known_error": "In our tests on 11 semiconductors with no atom heavier than tellurium, r²SCAN's split-off energies were typically 5% under the measured ones (in Carrier and Wei, arXiv:cond-mat/0403409), while its gaps are usually too narrow, and its spin splittings have had only one test against measurement (Sakano et al., arXiv:1205.3005)."}, "notes": ["The bands, and so the gap, were made self-consistent with spin–orbit coupling, with no atom moved.", "The crystal has an inversion, which with time reversal keeps every level twofold, so no band's spins are split.", "Coordinates of k are in the reciprocal axes of the conventional cell.", "The remaining notes are on the crystal's structure and ground state.", "In a crystal of molecules, the gap in r²SCAN+rVV10 was typically 35 to 45% narrower than by G₀W₀ in our tests."], "values": {"r²SCAN_gap_without_the_coupling_eV": 3.12, "r²SCAN_gap_with_the_coupling_eV": 3.12, "valence_top_at": "zone-boundary point k = (0, 0, 0.5)", "conduction_bottom_at": "zone-boundary point k = (0.5, 0, 0)", "valence_spin_splitting_meV": 0, "valence_spin_splitting_coefficient_α_eV_Å": 0, "conduction_spin_splitting_meV": 0, "conduction_spin_splitting_coefficient_α_eV_Å": 0}, "structure": {"cell": {"a": 5.351, "b": 8.352, "c": 11.707, "alpha": 86.88, "beta": 83.55, "gamma": 76.83}, "sites": [["C", "2i", 0.0866, 0.4298, 0.2158], ["C", "2i", 0.1225, 0.058, 0.8756], ["C", "2i", 0.1262, 0.8385, 0.1329], ["C", "2i", 0.1414, 0.004, 0.2946], ["C", "2i", 0.1637, 0.4767, 0.803], ["C", "2i", 0.1705, 0.3301, 0.6387], ["C", "2i", 0.2021, 0.462, 0.3058], ["C", "2i", 0.2174, 0.932, 0.8027], ["H", "2i", 0.1562, 0.6114, 0.4477], ["H", "2i", 0.1971, 0.5941, 0.9483], ["H", "2i", 0.205, 0.1129, 0.438], ["H", "2i", 0.2243, 0.7548, 0.6107], ["H", "2i", 0.3952, 0.4006, 0.3242], ["H", "2i", 0.4058, 0.853, 0.8121], ["H", "2i", 0.4227, 0.7995, 0.237], ["H", "2i", 0.4482, 0.7141, 0.5106], ["H", "2i", 0.4465, 0.9444, 0.3915], ["H", "2i", 0.4512, 0.4267, 0.9065], ["O", "2i", 0.2326, 0.7211, 0.0711], ["O", "2i", 0.2813, 0.222, 0.5673], ["O", "2i", 0.3087, 0.6708, 0.5531], ["N", "2i", 0.0715, 0.5808, 0.3785], ["N", "2i", 0.089, 0.8992, 0.7168], ["N", "2i", 0.2476, 0.8788, 0.222], ["N", "2i", 0.2808, 0.0284, 0.3771], ["N", "2i", 0.28, 0.5045, 0.8916], ["N", "2i", 0.2836, 0.3577, 0.7303], ["F", "2i", 0.2079, 0.317, 0.1386], ["F", "2i", 0.2608, 0.091, 0.9566]], "relaxed_in": "r²SCAN+rVV10", "starting_structure": "a measured one from the Crystallography Open Database"}, "ground_state": {"method": "r²SCAN+rVV10", "program": "dft", "energy_above_hull_meV_per_atom": 174, "magnetic_order": "none"}, "notes_on_the_results": {"notes": ["Without the coupling, neither edge is a threefold level that lies clear of the other bands, so no split-off energy is given.", "The remaining notes are on the crystal's structure and ground state.", "Its volume ends 6% smaller than in the measured structure from which it began. The calculation leaves out thermal and zero-point expansion."]}, "run_times": {"this_property": ["r²SCAN single point, 2 runs (58 atoms): 5 s (24 k-points) and 12 s (96 k-points) on 16 vCPUs (AMD EPYC).", "r²SCAN single point with band energies, 3 runs (58 atoms, 24 k-points): from 8 s (bands at 30 k-points) to 23 s (bands at 80 k-points) on 16 vCPUs, summing to 42 s.", "r²SCAN+SOC single point with band energies (58 atoms, 24 k-points, with a search for the band edges over many further k-points): 16 s on 16 vCPUs (AMD EPYC).", "Together these used 20 vCPU-minutes."]}}